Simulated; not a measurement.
{"formula": "La2Zn4GaSi3", "space_group": "P-4m2", "property": "electric field gradients and quadrupole couplings", "method": {"name": "r²SCAN", "program": "dft", "known_error": "In our tests on 74 crystals, 83 quadrupole couplings of various elements lay typically 10% from the measured ones, and within 25% four times in five, though small ones can be far off."}, "notes": ["The gradients are for atoms at rest. Vzz is the tensor's principal value of largest size. A coupling is the size of eQVzz/h, for the isotope's tabulated quadrupole moment Q (Stone, IAEA, INDC(NDS)-0833, 2021). A site's number counts its element's sites in the structure's order."], "caution": "Some of these results are doubtful; see the notes after them.", "values": {"sites": {"La": {"Vzz_1e21_V_per_m2": 4.77, "asymmetry": 0.37, "isotope": "139La", "quadrupole_coupling_size_MHz": 23.8, "highest_NQR_line_MHz": 5.02}, "Zn1": {"Vzz_1e21_V_per_m2": -2.79, "asymmetry": 0.0, "isotope": "67Zn", "quadrupole_coupling_size_MHz": 8.22, "highest_NQR_line_MHz": 2.47}, "Zn2": {"Vzz_1e21_V_per_m2": -2.86, "asymmetry": 0.0, "isotope": "67Zn", "quadrupole_coupling_size_MHz": 8.44, "highest_NQR_line_MHz": 2.53}, "Zn3": {"Vzz_1e21_V_per_m2": 1.08, "asymmetry": 0.05, "isotope": "67Zn", "quadrupole_coupling_size_MHz": 3.19, "highest_NQR_line_MHz": 0.957}, "Ga": {"Vzz_1e21_V_per_m2": -9.74, "asymmetry": 0.0, "Vzz_axis": "along c", "isotope": "69Ga", "quadrupole_coupling_size_MHz": 40.3, "highest_NQR_line_MHz": 20.1}, "Si1": {"Vzz_1e21_V_per_m2": -3.99, "asymmetry": 0.0}, "Si2": {"Vzz_1e21_V_per_m2": 0.81, "asymmetry": 0.01}}}, "structure": {"cell": {"a": 4.303, "c": 10.185}, "sites": [["La", "2g", 0, 0.5, 0.252], ["Zn", "1a", 0, 0, 0], ["Zn", "1b", 0.5, 0.5, 0], ["Zn", "2g", 0, 0.5, 0.63], ["Ga", "1c", 0.5, 0.5, 0.5], ["Si", "1d", 0, 0, 0.5], ["Si", "2g", 0, 0.5, 0.8673]], "relaxed_in": "r²SCAN", "starting_structure": "a calculated one from the Alexandria database"}, "ground_state": {"method": "r²SCAN", "program": "dft", "energy_above_hull_meV_per_atom": 25, "magnetic_order": "none"}, "notes_on_the_results": {"notes": ["By Löwdin's projections, Ga's p orbital along the axis of Vzz holds 1.08 electrons, and the two across it 0.80 each on average. These counts move charge from anions to cations, so they compare only between sites with like neighbours, and to about 0.03 electron. In our tests such counts followed large changes of a gradient, but not always those of about 10%.", "At La, Zn1, Zn2, Zn3, Si1 and Si2, a coarser mesh of k-points may change the gradient by up to a quarter, or by 0.04 × 10²¹ V/m² where it is small."]}, "run_times": {"this_property": ["r²SCAN single point with electric field gradients (10 atoms, 2,048 k-points): 27 s on 16 vCPUs (AMD EPYC).", "r²SCAN single point with electric field gradients (10 atoms, 968 k-points): 37 s on 4 vCPUs (AMD EPYC).", "r²SCAN single point (10 atoms, 486 k-points): 45 s on 4 vCPUs (AMD EPYC).", "Together these used 13 vCPU-minutes."]}}